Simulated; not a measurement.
{"formula": "Cs2SiB4S9", "space_group": "C2", "property": "refractive index and optical absorption", "method": {"name": "r²SCAN+rVV10 by independent particles, moved to HSE06's gap, without excitons, local fields, phonons or spin–orbit coupling", "program": "dft", "known_error": "In our tests on 54 crystals with direct gaps over 1.2 eV, it missed the refractive index measured below the gap by 3% on average, while Abbe numbers were about a quarter too high, and absorption near the edge was often only half the measured."}, "notes": ["Local fields, which are strong in a molecule or a molecular ion, would lower the index most along its bonds, and can halve the birefringence.", "The onsets share the error of HSE06's gap. In our tests on 150 semiconductors to which it gave 1 to 4 eV, HSE06 missed the measured gap by 0.3 eV on average, and was up to about 1 eV too narrow in ionic ones.", "Coordinates of k are in the reciprocal axes of the conventional cell.", "The remaining notes are on the crystal's structure and ground state.", "The gap in r²SCAN+rVV10 is typically 20 to 30% too narrow, by our tests."], "values": {"refractive_index_at_long_wavelengths": 2.03, "electronic_permittivity": 4.14, "refractive_index_at_589_nm": 2.1, "refractive_index_at_589_nm_by_polarisation": {"nearly perpendicular to the bc plane": 2.05, "along b": 2.09, "at 8° from c": 2.17}, "birefringence_at_long_wavelengths": 0.11, "birefringence_at_589_nm": 0.124, "abbe_number": 21, "onset_of_direct_absorption_at_1_per_μm_eV": 3.56, "onset_above_band_gap_eV": 0.22, "onset_of_direct_absorption_at_10_per_μm_eV": 4.41, "direct_absorption_at_589_nm_per_μm": 0, "efficiency_of_an_ideal_solar_cell_0.5_μm_thick_by_direct_absorption_percent": 0.9}, "structure": {"cell": {"a": 10.95, "b": 12.652, "c": 8.09, "beta": 135.71}, "sites": [["Cs", "2a", 0, 0, 0], ["Cs", "2b", 0, 0.2618, 0.5], ["Si", "2a", 0, 0.4936, 0], ["B", "4c", 0.0674, 0.6492, 0.3944], ["B", "4c", 0.2298, 0.7922, 0.8211], ["S", "2b", 0, 0.5568, 0.5], ["S", "4c", 0.1216, 0.7275, 0.8868], ["S", "4c", 0.162, 0.4088, 0.9873], ["S", "4c", 0.185, 0.5733, 0.3318], ["S", "4c", 0.247, 0.7542, 0.6257]], "relaxed_in": "r²SCAN+rVV10", "starting_structure": "a guess, made by putting other elements into another crystal's structure, and relaxing or resizing it with learned potentials"}, "ground_state": {"method": "r²SCAN+rVV10", "program": "dft", "energy_above_hull_meV_per_atom": 0, "magnetic_order": "none"}, "notes_on_the_results": {"notes": ["Every transition is moved up by 0.70 eV, which makes the least direct gap 3.50 eV, as in HSE06. The band gap in HSE06 is 3.34 eV, and without phonons nothing is absorbed between the two.", "The transition across r²SCAN+rVV10's least direct gap, at the zone-boundary point k = (0, 1, 0), is weak: its Kane energy 2|p|²/m is 0.16 eV, as a mean over polarisations. The first transition at that point whose mean Kane energy is 1 eV or more lies 2.96 eV higher.", "Some polarisation reaches 1 per μm at 3.52 eV, and at 3.69 eV all of them do, a spread of 0.18 eV. The first polarisation lies along a and the last nearly perpendicular to the ab plane, 82° apart.", "Up to 10 eV, the mean ε₂, smoothed by 0.1 eV, has peaks of 2.9 at 4.9 eV and 6.7 at 7.6 eV."]}, "run_times": {"this_property": ["HSE06 single point with band energies (16 atoms, 3×3×3 k-mesh, bands at 6 k-points): 26 s on 16 vCPUs (AMD EPYC).", "r²SCAN+rVV10 single point with independent-particle optics (16 atoms, 48 k-points, 116 bands, k·p interpolation between the k-points): 60 s on 4 vCPUs (AMD EPYC).", "r²SCAN+rVV10 single point with independent-particle optics (16 atoms, 48 k-points, 1 k-point for the optics, 32 empty bands): 59 s on 4 vCPUs (AMD EPYC).", "Together these used 15 vCPU-minutes."]}}